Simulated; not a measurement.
{"material": "amorphous Si₀.₉Al₀.₁O₀.₄₃N₁.₀₁ on 4H-SiC", "family": "amorphous insulators on GaN and silicon carbide", "design": {"channel": "4H-SiC", "host": "Si", "guest": "Al", "share": 0.1, "nitrogen": 0.7}, "what": "one periodic stack of amorphous Si₀.₉Al₀.₁O₀.₄₃N₁.₀₁ and 4H-SiC(0001), with two interfaces", "formula": "Al5C120H24N57O24Si165", "method": "Quenched from the melt with the learned potential PET-MAD, and partly relaxed in r²SCAN with the channel's inner planes held. The barriers use this stack's line-up, HSE06 edges for the channel, and dielectric-dependent PBE0 edges for the vibrating glass. The channel is two mirrored halves, whose backs are capped with hydrogen and face each other across a gap.", "check_against_measurements": {"summary": "Barriers for holes were compared with 18 photoemission values from three groups, mostly of simple oxides on GaN. A change of insulator within one group's values was 0.63 eV off, against 1.03 eV for predicting no change, but among the metal oxides alone it was hardly better than predicting no change. Barriers for electrons failed the same check (1.6 eV off, no better than no change), and oxynitrides, the interface's own dipole and the other properties are unchecked.", "properties": {"barrier for holes": {"bar": "missed, with an error in a change of 0.63 eV, where 0.5 was allowed and predicting no change gives 1.03", "least_change_taken_as_resolved": "0.65 eV"}}, "failed": {"barrier for electrons": "an error in a change of 1.63 eV, against a bar of 0.50 and 1.60 for predicting no change"}}, "known_limit": "Against 12 measured cases on GaN and SiC, ten of this method's conduction edges were within about 0.8 eV, as often high as low. MgO's was about 3 eV too low, and that of an oxide of Al and Ti 1.5 eV too high. So a change in the barrier for electrons between insulators was no better than predicting none.", "caveats": ["By our own rule, a cell is partly crystallised if its cations' strongest Bragg peak is over half a perfect crystal's. Glassy ones have 0.15 to 0.4 of it, and some lie between.", "The hybrid's gaps of these glasses can miss those of real films by about 2 eV either way. Silica's is 9.9 eV against a measured 8.9 (Afanas'ev and Stesmans, 2000), and MgO's barriers on GaN are 2.3 eV for holes and 0.1 for electrons, against a measured 1.2 and 2.8 (Supardan and colleagues, 2019)."], "quench_ps": 13.8, "partly_crystallised": false, "strongest_bragg_peak_of_the_cations": 0.176, "barriers_ev": {"electrons": 2.041, "holes": 0.355}, "r2scan_gap_at_one_k_point_ev": 0.907, "largest_force_left_ev_angstrom": 0.05, "structure_from_learned_potential": {"lattice_angstrom": [[9.228, 5.328, 0.0], [-9.228, 5.328, 0.0], [0.0, 0.0, 45.566]], "sites_fractional": [["Si", 0.9974, 0.508, 0.6009], ["Si", 0.1709, 0.8419, 0.5954], ["Si", 0.0077, 0.0236, 0.6039], ["Si", 0.1713, 0.3521, 0.6014], ["Si", 0.3464, 0.6787, 0.6038], ["Si", 0.3446, 0.1812, 0.6036], ["Si", 0.5049, 0.5086, 0.5996], ["Si", 0.6703, 0.8394, 0.5997], ["Si", 0.5056, 0.0044, 0.6014], ["Si", 0.6717, 0.3466, 0.6031], ["Si", 0.8323, 0.6735, 0.6002], ["Si", 0.8359, 0.1777, 0.6011], ["C", 0.1727, 0.6735, 0.5894], ["C", 0.3382, 0.0077, 0.5886], ["C", 0.175, 0.1807, 0.589], ["C", 0.3384, 0.5114, 0.5877], ["C", 0.5046, 0.84, 0.5869], ["C", 0.5062, 0.3428, 0.5872], ["C", 0.6701, 0.6756, 0.5857], ["C", 0.8366, 0.0085, 0.5883], ["C", 0.6679, 0.1757, 0.5889], ["C", 0.8345, 0.5083, 0.5864], ["C", 0.004, 0.8465, 0.5902], ["C", 0.0008, 0.3426, 0.5867], ["Si", 0.1681, 0.6672, 0.5461], ["Si", 0.3345, 0.0016, 0.5459], ["Si", 0.1683, 0.1696, 0.547], ["Si", 0.334, 0.5018, 0.5462], ["Si", 0.5005, 0.8335, 0.5458], ["Si", 0.5012, 0.3349, 0.5462], ["Si", 0.6668, 0.6676, 0.5452], ["Si", 0.8341, 0.0017, 0.5463], ["Si", 0.6671, 0.1687, 0.5467], ["Si", 0.8322, 0.5001, 0.5458], ["Si", 0.0004, 0.8361, 0.5462], ["Si", 0.9997, 0.3346, 0.5458], ["C", 0.1667, 0.5, 0.5325], ["C", 0.3333, 0.8333, 0.5325], ["C", 0.1667, 1.0, 0.5325], ["C", 0.3333, 0.3333, 0.5325], ["C", 0.5, 0.6667, 0.5325], ["C", 0.5, 0.1667, 0.5325], ["C", 0.6667, 0.5, 0.5325], ["C", 0.8333, 0.8333, 0.5325], ["C", 0.6667, 1.0, 0.5325], ["C", 0.8333, 0.3333, 0.5325], ["C", 0.0, 0.6667, 0.5325], ["C", 0.0, 0.1667, 0.5325], ["Si", 0.1667, 0.5, 0.4909], ["Si", 0.3333, 0.8333, 0.4909], ["Si", 0.1667, 1.0, 0.4909], ["Si", 0.3333, 0.3333, 0.4909], ["Si", 0.5, 0.6667, 0.4909], ["Si", 0.5, 0.1667, 0.4909], ["Si", 0.6667, 0.5, 0.4909], ["Si", 0.8333, 0.8333, 0.4909], ["Si", 0.6667, 1.0, 0.4909], ["Si", 0.8333, 0.3333, 0.4909], ["Si", 0.0, 0.6667, 0.4909], ["Si", 0.0, 0.1667, 0.4909], ["C", 0.1667, 0.6667, 0.4771], ["C", 0.3333, 0.0, 0.4771], ["C", 0.1667, 0.1667, 0.4771], ["C", 0.3333, 0.5, 0.4771], ["C", 0.5, 0.8333, 0.4771], ["C", 0.5, 0.3333, 0.4771], ["C", 0.6667, 0.6667, 0.4771], ["C", 0.8333, 0.0, 0.4771], ["C", 0.6667, 0.1667, 0.4771], ["C", 0.8333, 0.5, 0.4771], ["C", 0.0, 0.8333, 0.4771], ["C", 0.0, 0.3333, 0.4771], ["Si", 0.1667, 0.6667, 0.4356], ["Si", 0.3333, 0.0, 0.4356], ["Si", 0.1667, 0.1667, 0.4356], ["Si", 0.3333, 0.5, 0.4356], ["Si", 0.5, 0.8333, 0.4356], ["Si", 0.5, 0.3333, 0.4356], ["Si", 0.6667, 0.6667, 0.4356], ["Si", 0.8333, 0.0, 0.4356], ["Si", 0.6667, 0.1667, 0.4356], ["Si", 0.8333, 0.5, 0.4356], ["Si", 0.0, 0.8333, 0.4356], ["Si", 0.0, 0.3333, 0.4356], ["C", 1.0, 0.5, 0.422], ["C", 0.1667, 0.8333, 0.422], ["C", 0.0, 0.0, 0.422], ["C", 0.1667, 0.3333, 0.422], ["C", 0.3333, 0.6667, 0.422], ["C", 0.3333, 0.1667, 0.422], ["C", 0.5, 0.5, 0.422], ["C", 0.6667, 0.8333, 0.422], ["C", 0.5, 1.0, 0.422], ["C", 0.6667, 0.3333, 0.422], ["C", 0.8333, 0.6667, 0.422], ["C", 0.8333, 0.1667, 0.422], ["Si", 1.0, 0.5, 0.3804], ["Si", 0.1667, 0.8333, 0.3804], ["Si", 0.0, 0.0, 0.3804], ["Si", 0.1667, 0.3333, 0.3804], ["Si", 0.3333, 0.6667, 0.3804], ["Si", 0.3333, 0.1667, 0.3804], ["Si", 0.5, 0.5, 0.3804], ["Si", 0.6667, 0.8333, 0.3804], ["Si", 0.5, 1.0, 0.3804], ["Si", 0.6667, 0.3333, 0.3804], ["Si", 0.8333, 0.6667, 0.3804], ["Si", 0.8333, 0.1667, 0.3804], ["C", 0.1667, 0.6667, 0.3666], ["C", 0.3333, 0.0, 0.3666], ["C", 0.1667, 0.1667, 0.3666], ["C", 0.3333, 0.5, 0.3666], ["C", 0.5, 0.8333, 0.3666], ["C", 0.5, 0.3333, 0.3666], ["C", 0.6667, 0.6667, 0.3666], ["C", 0.8333, 0.0, 0.3666], ["C", 0.6667, 0.1667, 0.3666], ["C", 0.8333, 0.5, 0.3666], ["C", 0.0, 0.8333, 0.3666], ["C", 0.0, 0.3333, 0.3666], ["H", 0.1667, 0.6667, 0.3431], ["H", 0.3333, 0.0, 0.3431], ["H", 0.1667, 0.1667, 0.3431], ["H", 0.3333, 0.5, 0.3431], ["H", 0.5, 0.8333, 0.3431], ["H", 0.5, 0.3333, 0.3431], ["H", 0.6667, 0.6667, 0.3431], ["H", 0.8333, 0.0, 0.3431], ["H", 0.6667, 0.1667, 0.3431], ["H", 0.8333, 0.5, 0.3431], ["H", 0.0, 0.8333, 0.3431], ["H", 0.0, 0.3333, 0.3431], ["Si", 0.9969, 0.5026, 0.0015], ["Si", 0.1579, 0.8403, 0.0016], ["Si", 0.9895, 0.9955, 0.9986], ["Si", 0.1698, 0.3307, 0.9933], ["Si", 0.3263, 0.6651, 0.9999], ["Si", 0.3302, 0.1607, 0.9985], ["Si", 0.4926, 0.4891, 0.0006], ["Si", 0.6605, 0.8221, 0.0006], ["Si", 0.4903, 0.9938, 0.0007], ["Si", 0.6624, 0.3247, 0.0005], ["Si", 0.824, 0.6561, 0.0033], ["Si", 0.8205, 0.1539, 0.9994], ["C", 0.1627, 0.6691, 0.0146], ["C", 0.33, 0.999, 0.015], ["C", 0.1622, 0.1634, 0.0107], ["C", 0.3265, 0.4946, 0.0118], ["C", 0.4962, 0.8285, 0.0132], ["C", 0.4956, 0.3257, 0.0139], ["C", 0.658, 0.6566, 0.015], ["C", 0.8261, 0.993, 0.0139], ["C", 0.6598, 0.1599, 0.0144], ["C", 0.8268, 0.492, 0.0152], ["C", 0.9857, 0.8275, 0.0148], ["C", 0.998, 0.3284, 0.0094], ["Si", 0.1664, 0.6676, 0.0555], ["Si", 0.3333, 0.0006, 0.0557], ["Si", 0.166, 0.1668, 0.054], ["Si", 0.331, 0.498, 0.0545], ["Si", 0.4994, 0.8326, 0.0552], ["Si", 0.4993, 0.3317, 0.0553], ["Si", 0.6651, 0.665, 0.0561], ["Si", 0.8322, 0.9987, 0.0553], ["Si", 0.6654, 0.1655, 0.0555], ["Si", 0.8322, 0.4986, 0.0562], ["Si", 0.9973, 0.8327, 0.0558], ["Si", 0.0011, 0.3322, 0.0539], ["C", 0.1667, 0.5, 0.069], ["C", 0.3333, 0.8333, 0.069], ["C", 0.1667, 1.0, 0.069], ["C", 0.3333, 0.3333, 0.069], ["C", 0.5, 0.6667, 0.069], ["C", 0.5, 0.1667, 0.069], ["C", 0.6667, 0.5, 0.069], ["C", 0.8333, 0.8333, 0.069], ["C", 0.6667, 1.0, 0.069], ["C", 0.8333, 0.3333, 0.069], ["C", 0.0, 0.6667, 0.069], ["C", 0.0, 0.1667, 0.069], ["Si", 0.1667, 0.5, 0.1105], ["Si", 0.3333, 0.8333, 0.1105], ["Si", 0.1667, 1.0, 0.1105], ["Si", 0.3333, 0.3333, 0.1105], ["Si", 0.5, 0.6667, 0.1105], ["Si", 0.5, 0.1667, 0.1105], ["Si", 0.6667, 0.5, 0.1105], ["Si", 0.8333, 0.8333, 0.1105], ["Si", 0.6667, 1.0, 0.1105], ["Si", 0.8333, 0.3333, 0.1105], ["Si", 0.0, 0.6667, 0.1105], ["Si", 0.0, 0.1667, 0.1105], ["C", 0.1667, 0.6667, 0.1244], ["C", 0.3333, 0.0, 0.1244], ["C", 0.1667, 0.1667, 0.1244], ["C", 0.3333, 0.5, 0.1244], ["C", 0.5, 0.8333, 0.1244], ["C", 0.5, 0.3333, 0.1244], ["C", 0.6667, 0.6667, 0.1244], ["C", 0.8333, 0.0, 0.1244], ["C", 0.6667, 0.1667, 0.1244], ["C", 0.8333, 0.5, 0.1244], ["C", 0.0, 0.8333, 0.1244], ["C", 0.0, 0.3333, 0.1244], ["Si", 0.1667, 0.6667, 0.1658], ["Si", 0.3333, 0.0, 0.1658], ["Si", 0.1667, 0.1667, 0.1658], ["Si", 0.3333, 0.5, 0.1658], ["Si", 0.5, 0.8333, 0.1658], ["Si", 0.5, 0.3333, 0.1658], ["Si", 0.6667, 0.6667, 0.1658], ["Si", 0.8333, 0.0, 0.1658], ["Si", 0.6667, 0.1667, 0.1658], ["Si", 0.8333, 0.5, 0.1658], ["Si", 0.0, 0.8333, 0.1658], ["Si", 0.0, 0.3333, 0.1658], ["C", 1.0, 0.5, 0.1795], ["C", 0.1667, 0.8333, 0.1795], ["C", 0.0, 0.0, 0.1795], ["C", 0.1667, 0.3333, 0.1795], ["C", 0.3333, 0.6667, 0.1795], ["C", 0.3333, 0.1667, 0.1795], ["C", 0.5, 0.5, 0.1795], ["C", 0.6667, 0.8333, 0.1795], ["C", 0.5, 1.0, 0.1795], ["C", 0.6667, 0.3333, 0.1795], ["C", 0.8333, 0.6667, 0.1795], ["C", 0.8333, 0.1667, 0.1795], ["Si", 1.0, 0.5, 0.221], ["Si", 0.1667, 0.8333, 0.221], ["Si", 0.0, 0.0, 0.221], ["Si", 0.1667, 0.3333, 0.221], ["Si", 0.3333, 0.6667, 0.221], ["Si", 0.3333, 0.1667, 0.221], ["Si", 0.5, 0.5, 0.221], ["Si", 0.6667, 0.8333, 0.221], ["Si", 0.5, 1.0, 0.221], ["Si", 0.6667, 0.3333, 0.221], ["Si", 0.8333, 0.6667, 0.221], ["Si", 0.8333, 0.1667, 0.221], ["C", 0.1667, 0.6667, 0.2349], ["C", 0.3333, 0.0, 0.2349], ["C", 0.1667, 0.1667, 0.2349], ["C", 0.3333, 0.5, 0.2349], ["C", 0.5, 0.8333, 0.2349], ["C", 0.5, 0.3333, 0.2349], ["C", 0.6667, 0.6667, 0.2349], ["C", 0.8333, 0.0, 0.2349], ["C", 0.6667, 0.1667, 0.2349], ["C", 0.8333, 0.5, 0.2349], ["C", 0.0, 0.8333, 0.2349], ["C", 0.0, 0.3333, 0.2349], ["H", 0.1667, 0.6667, 0.2584], ["H", 0.3333, 0.0, 0.2584], ["H", 0.1667, 0.1667, 0.2584], ["H", 0.3333, 0.5, 0.2584], ["H", 0.5, 0.8333, 0.2584], ["H", 0.5, 0.3333, 0.2584], ["H", 0.6667, 0.6667, 0.2584], ["H", 0.8333, 0.0, 0.2584], ["H", 0.6667, 0.1667, 0.2584], ["H", 0.8333, 0.5, 0.2584], ["H", 0.0, 0.8333, 0.2584], ["H", 0.0, 0.3333, 0.2584], ["N", 0.3694, 0.0783, 0.7357], ["N", 0.5531, 0.7412, 0.792], ["N", 0.5936, 0.935, 0.6887], ["N", 0.3106, 0.6768, 0.9629], ["Si", 0.1481, 0.6142, 0.9441], ["N", 0.642, 0.6459, 0.6872], ["N", 0.2134, 0.7763, 0.9277], ["N", 0.3836, 0.8647, 0.7745], ["N", 0.4943, 0.2886, 0.6936], ["N", 0.1614, 0.3336, 0.8836], ["N", 0.4837, 0.9998, 0.9625], ["Si", 0.5913, 0.3234, 0.7896], ["Si", 0.918, 0.5222, 0.7978], ["O", 0.4886, 0.8369, 0.9179], ["Si", 0.2074, 0.5876, 0.7235], ["N", 0.8442, 0.9351, 0.7083], ["Al", 0.4823, 0.7871, 0.8367], ["Si", 0.2566, 0.5289, 0.6622], ["N", 0.7539, 0.3507, 0.8076], ["Si", 0.7287, 0.552, 0.8922], ["O", 0.119, 0.6808, 0.7318], ["Si", 0.6602, 0.6621, 0.6519], ["Si", 0.4677, 0.2827, 0.8725], ["N", 0.6327, 0.3669, 0.7526], ["Si", 0.3733, 0.3298, 0.9428], ["N", 0.3736, 0.3556, 0.7343], ["N", 0.8457, 0.5118, 0.9128], ["O", 0.9779, 0.5266, 0.6358], ["N", 0.0566, 0.6836, 0.8749], ["N", 0.5556, 0.9408, 0.8638], ["N", 0.6361, 0.8994, 0.7474], ["O", 0.5202, 0.5268, 0.6352], ["O", 0.012, 0.0712, 0.6388], ["N", 0.4327, 0.132, 0.8509], ["N", 0.9641, 0.0018, 0.9597], ["N", 0.802, 0.6967, 0.8691], ["O", 0.1401, 0.3936, 0.8336], ["Si", 0.6214, 0.9634, 0.8987], ["Si", 0.4767, 0.5606, 0.806], ["Si", 0.8276, 0.4853, 0.9493], ["O", 0.9426, 0.1211, 0.8464], ["Si", 0.7426, 0.7536, 0.7123], ["N", 0.7768, 0.1125, 0.9631], ["N", 0.057, 0.8825, 0.73], ["Al", 0.8242, 0.8202, 0.899], ["N", 0.3838, 0.3275, 0.846], ["N", 0.7718, 0.9532, 0.9089], ["N", 0.1719, 0.1021, 0.6963], ["N", 0.1512, 0.3761, 0.6383], ["Si", 0.4781, 0.2761, 0.731], ["Si", 0.1469, 0.8235, 0.8992], ["O", 0.2976, 0.9416, 0.8852], ["O", 0.9997, 0.2377, 0.6863], ["N", 0.1331, 0.4168, 0.7359], ["O", 0.3488, 0.1902, 0.9625], ["Si", 0.1204, 0.3475, 0.9189], ["Si", 0.2258, 0.9881, 0.71], ["Si", 0.8478, 0.5373, 0.6545], ["Si", 0.3069, 0.451, 0.7491], ["Si", 0.7156, 0.8379, 0.772], ["Al", 0.3033, 0.4338, 0.8559], ["Si", 0.9499, 0.7242, 0.8521], ["N", 0.8112, 0.6646, 0.6372], ["O", 0.7943, 0.622, 0.9652], ["N", 0.1492, 0.8947, 0.9682], ["Al", 0.9922, 0.0198, 0.822], ["N", 0.3758, 0.1879, 0.6393], ["N", 0.2142, 0.34, 0.9501], ["O", 0.8899, 0.5736, 0.8313], ["N", 0.5925, 0.4945, 0.7949], ["Si", 0.0228, 0.0175, 0.7195], ["N", 0.3269, 0.8246, 0.8318], ["O", 0.8539, 0.1887, 0.6369], ["N", 0.4289, 0.164, 0.7933], ["N", 0.1633, 0.8648, 0.7826], ["N", 0.0284, 0.8855, 0.91], ["Si", 0.1381, 0.4271, 0.7985], ["Si", 0.4714, 0.785, 0.761], ["Si", 0.0032, 0.2569, 0.7218], ["N", 0.6694, 0.6378, 0.9149], ["O", 0.2124, 0.8618, 0.6871], ["Si", 0.7055, 0.5508, 0.7634], ["O", 0.3236, 0.4546, 0.6823], ["Si", 0.9172, 0.1322, 0.7671], ["N", 0.9917, 0.534, 0.9648], ["O", 0.0081, 0.8706, 0.8346], ["N", 0.7212, 0.7041, 0.7484], ["N", 0.9119, 0.3716, 0.8648], ["Si", 0.7779, 0.3899, 0.8457], ["O", 0.6563, 0.8167, 0.6373], ["O", 0.515, 0.9817, 0.6364], ["O", 0.6594, 0.7828, 0.965], ["O", 0.6412, 0.1189, 0.9133], ["N", 0.1795, 0.594, 0.6869], ["N", 0.3053, 0.4597, 0.7872], ["Si", 0.3366, 0.177, 0.8251], ["Si", 0.0465, 0.7633, 0.7554], ["Si", 0.8643, 0.0607, 0.9384], ["N", 0.368, 0.6377, 0.7399], ["Si", 0.7138, 0.9947, 0.716], ["O", 0.1756, 0.1225, 0.8138], ["Si", 0.0179, 0.2828, 0.8592], ["O", 0.9918, 0.2789, 0.788], ["N", 0.9132, 0.6025, 0.6873], ["Si", 0.0062, 0.2154, 0.6515], ["Si", 0.5226, 0.2736, 0.6591], ["O", 0.4204, 0.309, 0.9083], ["N", 0.3706, 0.6896, 0.6421], ["Si", 0.344, 0.0059, 0.7704], ["N", 0.6547, 0.3966, 0.8697], ["Al", 0.3184, 0.2984, 0.6946], ["Si", 0.2388, 0.7703, 0.7996], ["Si", 0.5245, 0.8602, 0.6573], ["Si", 0.0889, 0.6886, 0.6922], ["N", 0.6877, 0.3697, 0.6421], ["Si", 0.6438, 0.6354, 0.9502], ["N", 0.8913, 0.6142, 0.7704], ["N", 0.1037, 0.5736, 0.7964], ["Si", 0.3832, 0.8395, 0.9427], ["N", 0.6867, 0.3196, 0.9617], ["N", 0.5013, 0.482, 0.9624], ["N", 0.8617, 0.9786, 0.7885], ["N", 0.0508, 0.1503, 0.7433], ["N", 0.1013, 0.4981, 0.9154], ["N", 0.8263, 0.1647, 0.7353], ["Si", 0.4037, 0.9613, 0.8576], ["O", 0.9599, 0.2125, 0.9218], ["Si", 0.6446, 0.1441, 0.9487], ["Si", 0.0612, 0.9323, 0.9451], ["Si", 0.9844, 0.5123, 0.8916], ["N", 0.4422, 0.603, 0.8404]]}, "structure_after_r2scan": {"lattice_angstrom": [[9.228, 5.328, 0.0], [-9.228, 5.328, 0.0], [0.0, 0.0, 45.566]], "sites_fractional": [["Si", 0.9978, 0.5067, 0.6008], ["Si", 0.1712, 0.8407, 0.5954], ["Si", 0.0079, 0.0217, 0.6038], ["Si", 0.171, 0.3495, 0.6016], ["Si", 0.346, 0.6764, 0.6042], ["Si", 0.3455, 0.1791, 0.6035], ["Si", 0.5051, 0.507, 0.5998], ["Si", 0.6705, 0.8377, 0.5999], ["Si", 0.5058, 0.0023, 0.6018], ["Si", 0.672, 0.3446, 0.6033], ["Si", 0.8326, 0.6719, 0.6005], ["Si", 0.8364, 0.1759, 0.6014], ["C", 0.1729, 0.6723, 0.5892], ["C", 0.3388, 0.0061, 0.5884], ["C", 0.1754, 0.179, 0.589], ["C", 0.3384, 0.5095, 0.5878], ["C", 0.5048, 0.8383, 0.587], ["C", 0.5067, 0.3419, 0.5871], ["C", 0.6705, 0.6745, 0.5858], ["C", 0.8364, 0.0068, 0.5882], ["C", 0.6682, 0.1738, 0.5891], ["C", 0.835, 0.5071, 0.5864], ["C", 0.0041, 0.8453, 0.5901], ["C", 0.001, 0.3412, 0.5867], ["Si", 0.1682, 0.6669, 0.5462], ["Si", 0.3345, 0.0013, 0.546], ["Si", 0.1685, 0.1694, 0.5472], ["Si", 0.334, 0.5015, 0.5465], ["Si", 0.5006, 0.8332, 0.5461], ["Si", 0.5012, 0.3349, 0.5464], ["Si", 0.6668, 0.6673, 0.5454], ["Si", 0.8339, 0.0013, 0.5465], ["Si", 0.6671, 0.1682, 0.5469], ["Si", 0.832, 0.4998, 0.5459], ["Si", 0.0003, 0.8358, 0.5462], ["Si", 0.9994, 0.3342, 0.5461], ["C", 0.1667, 0.5, 0.5325], ["C", 0.3333, 0.8333, 0.5325], ["C", 0.1667, 1.0, 0.5325], ["C", 0.3333, 0.3333, 0.5325], ["C", 0.5, 0.6667, 0.5325], ["C", 0.5, 0.1667, 0.5325], ["C", 0.6667, 0.5, 0.5325], ["C", 0.8333, 0.8333, 0.5325], ["C", 0.6667, 1.0, 0.5325], ["C", 0.8333, 0.3333, 0.5325], ["C", 0.0, 0.6667, 0.5325], ["C", 0.0, 0.1667, 0.5325], ["Si", 0.1667, 0.5, 0.4909], ["Si", 0.3333, 0.8333, 0.4909], ["Si", 0.1667, 1.0, 0.4909], ["Si", 0.3333, 0.3333, 0.4909], ["Si", 0.5, 0.6667, 0.4909], ["Si", 0.5, 0.1667, 0.4909], ["Si", 0.6667, 0.5, 0.4909], ["Si", 0.8333, 0.8333, 0.4909], ["Si", 0.6667, 1.0, 0.4909], ["Si", 0.8333, 0.3333, 0.4909], ["Si", 0.0, 0.6667, 0.4909], ["Si", 0.0, 0.1667, 0.4909], ["C", 0.1667, 0.6667, 0.4771], ["C", 0.3333, 0.0, 0.4771], ["C", 0.1667, 0.1667, 0.4771], ["C", 0.3333, 0.5, 0.4771], ["C", 0.5, 0.8333, 0.4771], ["C", 0.5, 0.3333, 0.4771], ["C", 0.6667, 0.6667, 0.4771], ["C", 0.8333, 0.0, 0.4771], ["C", 0.6667, 0.1667, 0.4771], ["C", 0.8333, 0.5, 0.4771], ["C", 0.0, 0.8333, 0.4771], ["C", 0.0, 0.3333, 0.4771], ["Si", 0.1667, 0.6667, 0.4356], ["Si", 0.3333, 0.0, 0.4356], ["Si", 0.1667, 0.1667, 0.4356], ["Si", 0.3333, 0.5, 0.4356], ["Si", 0.5, 0.8333, 0.4356], ["Si", 0.5, 0.3333, 0.4356], ["Si", 0.6667, 0.6667, 0.4356], ["Si", 0.8333, 0.0, 0.4356], ["Si", 0.6667, 0.1667, 0.4356], ["Si", 0.8333, 0.5, 0.4356], ["Si", 0.0, 0.8333, 0.4356], ["Si", 0.0, 0.3333, 0.4356], ["C", 1.0, 0.5, 0.422], ["C", 0.1667, 0.8333, 0.422], ["C", 0.0, 0.0, 0.422], ["C", 0.1667, 0.3333, 0.422], ["C", 0.3333, 0.6667, 0.422], ["C", 0.3333, 0.1667, 0.422], ["C", 0.5, 0.5, 0.422], ["C", 0.6667, 0.8333, 0.422], ["C", 0.5, 1.0, 0.422], ["C", 0.6667, 0.3333, 0.422], ["C", 0.8333, 0.6667, 0.422], ["C", 0.8333, 0.1667, 0.422], ["Si", 1.0, 0.5, 0.3804], ["Si", 0.1667, 0.8333, 0.3804], ["Si", 0.0, 0.0, 0.3804], ["Si", 0.1667, 0.3333, 0.3804], ["Si", 0.3333, 0.6667, 0.3804], ["Si", 0.3333, 0.1667, 0.3804], ["Si", 0.5, 0.5, 0.3804], ["Si", 0.6667, 0.8333, 0.3804], ["Si", 0.5, 1.0, 0.3804], ["Si", 0.6667, 0.3333, 0.3804], ["Si", 0.8333, 0.6667, 0.3804], ["Si", 0.8333, 0.1667, 0.3804], ["C", 0.1667, 0.6667, 0.3666], ["C", 0.3333, 0.0, 0.3666], ["C", 0.1667, 0.1667, 0.3666], ["C", 0.3333, 0.5, 0.3666], ["C", 0.5, 0.8333, 0.3666], ["C", 0.5, 0.3333, 0.3666], ["C", 0.6667, 0.6667, 0.3666], ["C", 0.8333, 0.0, 0.3666], ["C", 0.6667, 0.1667, 0.3666], ["C", 0.8333, 0.5, 0.3666], ["C", 0.0, 0.8333, 0.3666], ["C", 0.0, 0.3333, 0.3666], ["H", 0.1667, 0.6667, 0.3431], ["H", 0.3333, 0.0, 0.3431], ["H", 0.1667, 0.1667, 0.3431], ["H", 0.3333, 0.5, 0.3431], ["H", 0.5, 0.8333, 0.3431], ["H", 0.5, 0.3333, 0.3431], ["H", 0.6667, 0.6667, 0.3431], ["H", 0.8333, 0.0, 0.3431], ["H", 0.6667, 0.1667, 0.3431], ["H", 0.8333, 0.5, 0.3431], ["H", 0.0, 0.8333, 0.3431], ["H", 0.0, 0.3333, 0.3431], ["Si", 0.9982, 0.5002, 0.0016], ["Si", 0.1593, 0.8379, 0.0013], ["Si", 0.9913, 0.993, 0.9985], ["Si", 0.1713, 0.3284, 0.9934], ["Si", 0.3273, 0.663, 0.0002], ["Si", 0.3307, 0.1583, 0.9986], ["Si", 0.4939, 0.4877, 0.0006], ["Si", 0.662, 0.82, 0.0005], ["Si", 0.4912, 0.9915, 0.0005], ["Si", 0.6634, 0.3223, 0.0003], ["Si", 0.8258, 0.6541, 0.0032], ["Si", 0.8216, 0.1514, 0.9994], ["C", 0.1635, 0.6666, 0.0148], ["C", 0.3312, 0.997, 0.0151], ["C", 0.1633, 0.1614, 0.0109], ["C", 0.328, 0.4931, 0.012], ["C", 0.4977, 0.8268, 0.0133], ["C", 0.4968, 0.3244, 0.0139], ["C", 0.6599, 0.655, 0.015], ["C", 0.8275, 0.9908, 0.014], ["C", 0.6606, 0.1577, 0.0143], ["C", 0.8277, 0.49, 0.0152], ["C", 0.9866, 0.825, 0.0148], ["C", 0.9985, 0.3261, 0.0096], ["Si", 0.1663, 0.6673, 0.0555], ["Si", 0.3335, 0.0003, 0.0556], ["Si", 0.1661, 0.1665, 0.0539], ["Si", 0.3312, 0.4977, 0.0544], ["Si", 0.4998, 0.8325, 0.055], ["Si", 0.4996, 0.3314, 0.0551], ["Si", 0.6654, 0.6647, 0.0559], ["Si", 0.8323, 0.9982, 0.0551], ["Si", 0.6652, 0.165, 0.0554], ["Si", 0.8321, 0.4982, 0.056], ["Si", 0.9971, 0.832, 0.0557], ["Si", 0.0011, 0.3317, 0.0538], ["C", 0.1667, 0.5, 0.069], ["C", 0.3333, 0.8333, 0.069], ["C", 0.1667, 1.0, 0.069], ["C", 0.3333, 0.3333, 0.069], ["C", 0.5, 0.6667, 0.069], ["C", 0.5, 0.1667, 0.069], ["C", 0.6667, 0.5, 0.069], ["C", 0.8333, 0.8333, 0.069], ["C", 0.6667, 1.0, 0.069], ["C", 0.8333, 0.3333, 0.069], ["C", 0.0, 0.6667, 0.069], ["C", 0.0, 0.1667, 0.069], ["Si", 0.1667, 0.5, 0.1105], ["Si", 0.3333, 0.8333, 0.1105], ["Si", 0.1667, 1.0, 0.1105], ["Si", 0.3333, 0.3333, 0.1105], ["Si", 0.5, 0.6667, 0.1105], ["Si", 0.5, 0.1667, 0.1105], ["Si", 0.6667, 0.5, 0.1105], ["Si", 0.8333, 0.8333, 0.1105], ["Si", 0.6667, 1.0, 0.1105], ["Si", 0.8333, 0.3333, 0.1105], ["Si", 0.0, 0.6667, 0.1105], ["Si", 0.0, 0.1667, 0.1105], ["C", 0.1667, 0.6667, 0.1244], ["C", 0.3333, 0.0, 0.1244], ["C", 0.1667, 0.1667, 0.1244], ["C", 0.3333, 0.5, 0.1244], ["C", 0.5, 0.8333, 0.1244], ["C", 0.5, 0.3333, 0.1244], ["C", 0.6667, 0.6667, 0.1244], ["C", 0.8333, 0.0, 0.1244], ["C", 0.6667, 0.1667, 0.1244], ["C", 0.8333, 0.5, 0.1244], ["C", 0.0, 0.8333, 0.1244], ["C", 0.0, 0.3333, 0.1244], ["Si", 0.1667, 0.6667, 0.1658], ["Si", 0.3333, 0.0, 0.1658], ["Si", 0.1667, 0.1667, 0.1658], ["Si", 0.3333, 0.5, 0.1658], ["Si", 0.5, 0.8333, 0.1658], ["Si", 0.5, 0.3333, 0.1658], ["Si", 0.6667, 0.6667, 0.1658], ["Si", 0.8333, 0.0, 0.1658], ["Si", 0.6667, 0.1667, 0.1658], ["Si", 0.8333, 0.5, 0.1658], ["Si", 0.0, 0.8333, 0.1658], ["Si", 0.0, 0.3333, 0.1658], ["C", 1.0, 0.5, 0.1795], ["C", 0.1667, 0.8333, 0.1795], ["C", 0.0, 0.0, 0.1795], ["C", 0.1667, 0.3333, 0.1795], ["C", 0.3333, 0.6667, 0.1795], ["C", 0.3333, 0.1667, 0.1795], ["C", 0.5, 0.5, 0.1795], ["C", 0.6667, 0.8333, 0.1795], ["C", 0.5, 1.0, 0.1795], ["C", 0.6667, 0.3333, 0.1795], ["C", 0.8333, 0.6667, 0.1795], ["C", 0.8333, 0.1667, 0.1795], ["Si", 1.0, 0.5, 0.221], ["Si", 0.1667, 0.8333, 0.221], ["Si", 0.0, 0.0, 0.221], ["Si", 0.1667, 0.3333, 0.221], ["Si", 0.3333, 0.6667, 0.221], ["Si", 0.3333, 0.1667, 0.221], ["Si", 0.5, 0.5, 0.221], ["Si", 0.6667, 0.8333, 0.221], ["Si", 0.5, 1.0, 0.221], ["Si", 0.6667, 0.3333, 0.221], ["Si", 0.8333, 0.6667, 0.221], ["Si", 0.8333, 0.1667, 0.221], ["C", 0.1667, 0.6667, 0.2349], ["C", 0.3333, 0.0, 0.2349], ["C", 0.1667, 0.1667, 0.2349], ["C", 0.3333, 0.5, 0.2349], ["C", 0.5, 0.8333, 0.2349], ["C", 0.5, 0.3333, 0.2349], ["C", 0.6667, 0.6667, 0.2349], ["C", 0.8333, 0.0, 0.2349], ["C", 0.6667, 0.1667, 0.2349], ["C", 0.8333, 0.5, 0.2349], ["C", 0.0, 0.8333, 0.2349], ["C", 0.0, 0.3333, 0.2349], ["H", 0.1667, 0.6667, 0.2584], ["H", 0.3333, 0.0, 0.2584], ["H", 0.1667, 0.1667, 0.2584], ["H", 0.3333, 0.5, 0.2584], ["H", 0.5, 0.8333, 0.2584], ["H", 0.5, 0.3333, 0.2584], ["H", 0.6667, 0.6667, 0.2584], ["H", 0.8333, 0.0, 0.2584], ["H", 0.6667, 0.1667, 0.2584], ["H", 0.8333, 0.5, 0.2584], ["H", 0.0, 0.8333, 0.2584], ["H", 0.0, 0.3333, 0.2584], ["N", 0.3713, 0.0697, 0.7358], ["N", 0.5563, 0.7328, 0.7923], ["N", 0.5954, 0.9295, 0.689], ["N", 0.3121, 0.6756, 0.9633], ["Si", 0.1504, 0.6109, 0.9441], ["N", 0.6399, 0.6378, 0.6874], ["N", 0.2156, 0.7729, 0.9277], ["N", 0.3844, 0.8544, 0.7741], ["N", 0.4949, 0.2781, 0.6937], ["N", 0.1642, 0.3272, 0.8841], ["N", 0.4853, 0.9971, 0.9624], ["Si", 0.593, 0.314, 0.7897], ["Si", 0.9202, 0.5119, 0.7979], ["O", 0.4917, 0.8321, 0.9182], ["Si", 0.2107, 0.579, 0.7239], ["N", 0.8446, 0.9254, 0.7083], ["Al", 0.4868, 0.7788, 0.8364], ["Si", 0.258, 0.5214, 0.6626], ["N", 0.7553, 0.3417, 0.808], ["Si", 0.7321, 0.5463, 0.8922], ["O", 0.121, 0.6715, 0.732], ["Si", 0.6615, 0.6588, 0.6523], ["Si", 0.472, 0.2758, 0.8724], ["N", 0.6358, 0.3583, 0.7526], ["Si", 0.3765, 0.327, 0.9429], ["N", 0.3761, 0.3461, 0.7346], ["N", 0.8498, 0.5078, 0.9129], ["O", 0.9802, 0.5262, 0.6357], ["N", 0.0595, 0.6763, 0.8749], ["N", 0.559, 0.932, 0.8638], ["N", 0.639, 0.8897, 0.7476], ["O", 0.5216, 0.5252, 0.6353], ["O", 0.0116, 0.0676, 0.6386], ["N", 0.4396, 0.1254, 0.8508], ["N", 0.9654, 0.9971, 0.9597], ["N", 0.8062, 0.6903, 0.869], ["O", 0.143, 0.3846, 0.8339], ["Si", 0.6245, 0.9569, 0.8987], ["Si", 0.4792, 0.5513, 0.8064], ["Si", 0.8302, 0.4813, 0.9492], ["O", 0.9478, 0.1129, 0.8468], ["Si", 0.7432, 0.7443, 0.7124], ["N", 0.7769, 0.1069, 0.9632], ["N", 0.0605, 0.8746, 0.7301], ["Al", 0.8277, 0.8149, 0.8986], ["N", 0.3837, 0.3167, 0.8465], ["N", 0.7749, 0.9474, 0.909], ["N", 0.174, 0.0928, 0.6961], ["N", 0.1501, 0.3712, 0.6385], ["Si", 0.4808, 0.2668, 0.7312], ["Si", 0.1501, 0.8179, 0.8988], ["O", 0.3007, 0.9339, 0.8845], ["O", 0.9994, 0.2287, 0.6866], ["N", 0.1364, 0.4079, 0.7358], ["O", 0.3531, 0.1891, 0.9628], ["Si", 0.1232, 0.3426, 0.9192], ["Si", 0.2289, 0.9801, 0.7102], ["Si", 0.85, 0.535, 0.6546], ["Si", 0.3095, 0.4415, 0.7495], ["Si", 0.7187, 0.8289, 0.7722], ["Al", 0.3061, 0.4262, 0.8562], ["Si", 0.9535, 0.7165, 0.8519], ["N", 0.8122, 0.6618, 0.6375], ["O", 0.7953, 0.6175, 0.9652], ["N", 0.1528, 0.8962, 0.9683], ["Al", 0.996, 0.0114, 0.8219], ["N", 0.3795, 0.1827, 0.6389], ["N", 0.2168, 0.3368, 0.9507], ["O", 0.8936, 0.5651, 0.8314], ["N", 0.5945, 0.4851, 0.7949], ["Si", 0.0242, 0.008, 0.7193], ["N", 0.3318, 0.8163, 0.8316], ["O", 0.8543, 0.1856, 0.6371], ["N", 0.4312, 0.1543, 0.7934], ["N", 0.1653, 0.8562, 0.7829], ["N", 0.0313, 0.8802, 0.9097], ["Si", 0.1409, 0.4183, 0.7987], ["Si", 0.4745, 0.7763, 0.7613], ["Si", 0.0043, 0.248, 0.7222], ["N", 0.6743, 0.6339, 0.9149], ["O", 0.2163, 0.853, 0.6875], ["Si", 0.7085, 0.5418, 0.7635], ["O", 0.3239, 0.444, 0.6821], ["Si", 0.9206, 0.1226, 0.7674], ["N", 0.9942, 0.532, 0.9649], ["O", 0.0125, 0.8626, 0.8344], ["N", 0.725, 0.6953, 0.7485], ["N", 0.9141, 0.3627, 0.8652], ["Si", 0.7804, 0.381, 0.8458], ["O", 0.6565, 0.8137, 0.6376], ["O", 0.5142, 0.977, 0.6368], ["O", 0.6616, 0.7792, 0.9651], ["O", 0.6446, 0.1133, 0.9131], ["N", 0.1804, 0.5844, 0.6874], ["N", 0.308, 0.451, 0.7876], ["Si", 0.3396, 0.1682, 0.8252], ["Si", 0.0486, 0.7553, 0.7557], ["Si", 0.8654, 0.0556, 0.9385], ["N", 0.3714, 0.6282, 0.7402], ["Si", 0.7168, 0.9871, 0.7165], ["O", 0.179, 0.1133, 0.8137], ["Si", 0.0214, 0.275, 0.8595], ["O", 0.9947, 0.2701, 0.7881], ["N", 0.9159, 0.5971, 0.6875], ["Si", 0.0058, 0.2105, 0.6519], ["Si", 0.5244, 0.2704, 0.6591], ["O", 0.4254, 0.3052, 0.9086], ["N", 0.3707, 0.6846, 0.6425], ["Si", 0.346, 0.9966, 0.7705], ["N", 0.6583, 0.3903, 0.8699], ["Al", 0.3191, 0.2895, 0.6953], ["Si", 0.2403, 0.7604, 0.7996], ["Si", 0.524, 0.8557, 0.6578], ["Si", 0.0914, 0.6805, 0.6928], ["N", 0.6896, 0.3677, 0.6423], ["Si", 0.6458, 0.6324, 0.9499], ["N", 0.8939, 0.6051, 0.7707], ["N", 0.1057, 0.5638, 0.7967], ["Si", 0.3854, 0.8363, 0.9425], ["N", 0.6901, 0.316, 0.9617], ["N", 0.5037, 0.4799, 0.9624], ["N", 0.8649, 0.9696, 0.7887], ["N", 0.0528, 0.1407, 0.7431], ["N", 0.1041, 0.493, 0.9158], ["N", 0.8284, 0.1549, 0.7358], ["Si", 0.4083, 0.9534, 0.8572], ["O", 0.9627, 0.2081, 0.9225], ["Si", 0.6464, 0.1398, 0.9484], ["Si", 0.0611, 0.9261, 0.9448], ["Si", 0.9879, 0.5057, 0.8916], ["N", 0.4458, 0.5946, 0.8408]]}, "definitions": "The barrier for holes is the channel's valence edge less the insulator's, and that for electrons is the insulator's conduction edge less the channel's. By our own rule, the glass's valence edge passes over one filled level for every 20 anions, which in oxides usually puts it 0.2 to 0.7 eV under the highest, and with nitrogen can put it further. Its conduction edge passes over up to as many empty levels that are spread over fewer than ten atoms.", "run_times": ["r²SCAN and HSE06 on the channel's crystal (8 atoms): 8 s on 16 vCPUs (Intel Xeon).", "melt, quench and vibrations of the glass with PET-MAD, 6 runs (127 atoms): 2,326 to 2,972 s each on 4 vCPUs (AMD EPYC).", "r²SCAN relaxation of the glass in the DFT code, 6 runs (127 atoms): 97 to 188 s each on 16 vCPUs (AMD EPYC, Intel Xeon).", "levels of the glass in the DFT code, once with HSE06 and twice with dielectric-dependent PBE0, 6 runs (127 atoms): 137 to 743 s each on 16 vCPUs (AMD EPYC, Intel Xeon).", "melt and quench of the insulator on the channel with PET-MAD, 10 runs (299 atoms): 619 to 1,753 s each on 16 vCPUs (AMD EPYC, Intel Xeon).", "r²SCAN relaxation of the stack in the DFT code, 10 runs (395 atoms): 147 to 484 s each on 16 vCPUs (Intel Xeon)."]}